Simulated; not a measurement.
{"conductor": "TiSi2 (C54)", "space_group": "Fddd (70)", "shape": "a free-standing (010) film with both faces ending in Si that, as cut, lies 0.72 Å above the next layer, of Ti", "atoms_in_the_bare_cut's_repeat": "Ti15Si30", "nominal_thickness_nm_at_r²SCAN's_lattice": 3.09, "series": ["The (010) films of TiSi2 (C54) with both faces ending in Si that, as cut, lies 0.72 Å above the next layer, of Ti", "Conductors' bare films of about 3 nm in thickness"], "about": "The ballistic conductance counts the channels that are open along the current, with the atoms at rest. It's the most that this perfect periodic structure could pass, with ideal contacts, and isn't a resistivity: a real line conducts far less once it's longer than a mean free path, and roughness can scatter its surface's states most.", "method": "Plane-wave PAW DFT in VASP, in r²SCAN, PBEsol and RPBE, at 450 eV, with the datasets Si and Ti_pv, about 15 Å of vacuum and no dipole correction. The structure is r²SCAN's, and in PBEsol and RPBE it's scaled evenly to that method's own bulk volume, without being relaxed again. The self-consistent run, which gives the work function, has a Gaussian smearing of 0.06 eV, and k-points that span 60 Å or more. In its fixed potential we took the bands and their slopes at 120 k-points in r²SCAN. Our own script then continued each level linearly across its cell of that mesh, found the chemical potential at 300 K, and averaged the number of open channels over the electrons' energies. The bulk's values are calculated likewise, along the same direction. The nominal thickness is that of a layer that holds the conductor's atoms at the bulk's mean volume for an atom. The excess energy is at 0 K, over as much of the bulk crystal as its atoms make. 1 fΩ m² is 10⁻¹⁵ Ω m², and one quantum is 77.5 µS.", "structure_found_by": "It's a flat cut through the crystal. It keeps r²SCAN's bulk lattice along its plane, in the shortest repeat. PBEsol relaxed all its atoms, both as cut and from a shaken start with no symmetry. The shaken one ended 0.042 eV lower, and r²SCAN then relaxed that. Longer repeats and other packings weren't searched, so it needn't be the lowest form, and a real film might reconstruct or break up. r²SCAN's relaxation has 0.1 eV of smearing, and k-points that span 40 Å or more. With those it also tried a start with parallel moments and one with mixed signs. No moment of 0.1 μB stayed that lowers the cell by 3 meV, so the final runs start with no spin.", "tests": "Our sums gave free electrons' exact conductance within 1% in one, two and three dimensions, but they can miscount at a node or a small gap, usually upwards, unless the mesh there is very fine. Several metals' bulk conductances are within about 1% of those that a second code, our DFT code, gave by another method, and CoSi's and CuAl2's within 3%. A finer mesh moved most tested bulks' by at most about 1%. In seven films, of Cu, Ru, Mo, NiAl, MoP, CoSi and NbAs, a cutoff of 600 eV, 5 Å more vacuum, denser k-points or a finer mesh for the bands moved r²SCAN's conductance by at most 1.1%, its excess energy by 0.4% and its work function by 0.03 eV (0.7%). ", "lab_check": "The conductance hasn't been checked against measurements. The work functions missed our check, on 24 clean faces of ten elements, in films of 1.5 nm or more, against Derry, Kern and Worth's recommended values (as arXiv:1902.07811 quotes them). On average r²SCAN's were 0.28 eV (5.9%) off, PBEsol's 0.20 eV (4.2%) and RPBE's 0.41 eV (8.7%), mostly too low, where our mark was 5%. Their changes between faces were 38 to 43% off, against a mark of 35%, though about 89% had the right sign.", "results": {"r²SCAN": {"ballistic_conductance_along": {"[100]": {"in_quanta_of_2e2_over_h_per_nm_of_width": 23.5, "per_area_of_the_cross_section_per_fOhm_m2": 0.589, "the_bulk's_per_fOhm_m2": 0.669, "over_the_bulk's": 0.88, "quanta_with_the_chemical_potential_shifted_by_eV": {"-0.2": 26.4, "-0.1": 25.8, "+0.1": 21.6, "+0.2": 19.5}, "conductivity_over_the_bulk's_if_all_states_had_one_lifetime": 0.691}, "[10-1]": {"in_quanta_of_2e2_over_h_per_nm_of_width": 18.7, "per_area_of_the_cross_section_per_fOhm_m2": 0.47, "the_bulk's_per_fOhm_m2": 0.583, "over_the_bulk's": 0.806, "quanta_with_the_chemical_potential_shifted_by_eV": {"-0.2": 20.3, "-0.1": 20.2, "+0.1": 17.8, "+0.2": 16.7}, "conductivity_over_the_bulk's_if_all_states_had_one_lifetime": 0.614}}, "density_of_states_at_the_chemical_potential_per_eV_and_atom_of_the_conductor": 0.393, "the_bulk's_density_of_states": 0.356, "work_function_eV": 4.53, "excess_energy_eV_per_atom": 0.108, "excess_energy_per_nominal_surface_J_m2": 1.92}, "PBEsol": {"lengths_scaled_by": 0.9958, "ballistic_conductance_along": {"[100]": {"in_quanta_of_2e2_over_h_per_nm_of_width": 23.4, "per_area_of_the_cross_section_per_fOhm_m2": 0.591, "the_bulk's_per_fOhm_m2": 0.672, "over_the_bulk's": 0.878, "quanta_with_the_chemical_potential_shifted_by_eV": {"-0.2": 26.3, "-0.1": 25.8, "+0.1": 21.4, "+0.2": 18.9}, "conductivity_over_the_bulk's_if_all_states_had_one_lifetime": 0.683}, "[10-1]": {"in_quanta_of_2e2_over_h_per_nm_of_width": 18.7, "per_area_of_the_cross_section_per_fOhm_m2": 0.471, "the_bulk's_per_fOhm_m2": 0.586, "over_the_bulk's": 0.805, "quanta_with_the_chemical_potential_shifted_by_eV": {"-0.2": 20.0, "-0.1": 20.1, "+0.1": 17.7, "+0.2": 16.4}, "conductivity_over_the_bulk's_if_all_states_had_one_lifetime": 0.607}}, "density_of_states_at_the_chemical_potential_per_eV_and_atom_of_the_conductor": 0.421, "the_bulk's_density_of_states": 0.38, "work_function_eV": 4.52, "excess_energy_eV_per_atom": 0.122, "excess_energy_per_nominal_surface_J_m2": 2.18}, "RPBE": {"lengths_scaled_by": 1.0101, "ballistic_conductance_along": {"[100]": {"in_quanta_of_2e2_over_h_per_nm_of_width": 23.5, "per_area_of_the_cross_section_per_fOhm_m2": 0.583, "the_bulk's_per_fOhm_m2": 0.661, "over_the_bulk's": 0.882, "quanta_with_the_chemical_potential_shifted_by_eV": {"-0.2": 26.4, "-0.1": 25.7, "+0.1": 21.3, "+0.2": 18.7}, "conductivity_over_the_bulk's_if_all_states_had_one_lifetime": 0.692}, "[10-1]": {"in_quanta_of_2e2_over_h_per_nm_of_width": 18.7, "per_area_of_the_cross_section_per_fOhm_m2": 0.465, "the_bulk's_per_fOhm_m2": 0.576, "over_the_bulk's": 0.807, "quanta_with_the_chemical_potential_shifted_by_eV": {"-0.2": 20.1, "-0.1": 20.1, "+0.1": 17.6, "+0.2": 16.3}, "conductivity_over_the_bulk's_if_all_states_had_one_lifetime": 0.617}}, "density_of_states_at_the_chemical_potential_per_eV_and_atom_of_the_conductor": 0.439, "the_bulk's_density_of_states": 0.397, "work_function_eV": 4.34, "excess_energy_eV_per_atom": 0.098, "excess_energy_per_nominal_surface_J_m2": 1.7}}, "agreement_on_the_conductance_per_area": {"[100]": {"range_across_methods_as_percent_of_their_mean": 1, "it_is": "below the bulk's in every method"}, "[10-1]": {"range_across_methods_as_percent_of_their_mean": 1, "it_is": "below the bulk's in every method"}}, "inside_the_film": {"about": "In r²SCAN. The shares of the conductance along [100] weigh each state by its projections on the atoms' spheres, which favour d orbitals.", "layers": 45, "spacings_of_the_top_layers_in_the_bulk_and_here_A": [[0.72, 0.597], [0.72, 0.672], [0.618, 0.48]], "percent_of_the_conductance_by_layer_from_the_top": [["Si", 1.2], ["Ti", 7.7], ["Si", 0.7], ["Si", 0.6], ["Ti", 5.2], ["Si", 0.6], ["Si", 0.6], ["Ti", 5.1], ["Si", 0.6], ["Si", 0.6], ["Ti", 5.2], ["Si", 0.6], ["Si", 0.5], ["Ti", 4.9], ["Si", 0.6], ["Si", 0.5], ["Ti", 5.1], ["Si", 0.5], ["Si", 0.6], ["Ti", 5.1], ["Si", 0.6], ["Si", 0.6], ["Ti", 4.9], ["Si", 0.6], ["Si", 0.6], ["Ti", 5.1], ["Si", 0.6], ["Si", 0.5], ["Ti", 5.1], ["Si", 0.5], ["Si", 0.6], ["Ti", 4.9], ["Si", 0.5], ["Si", 0.6], ["Ti", 5.2], ["Si", 0.6], ["Si", 0.6], ["Ti", 5.1], ["Si", 0.6], ["Si", 0.6], ["Ti", 5.2], ["Si", 0.6], ["Si", 0.7], ["Ti", 7.7], ["Si", 1.2]], "surface_states": {"about": "States with over three quarters of their weight within 5 Å of the outermost atoms. We haven't tested which of them are topological.", "percent_of_the_conductance": 4, "percent_of_the_atoms_that_lie_there": 36}}, "structure_in_r²SCAN": {"repeat_A": [[4.7813, 0.0, 0.0], [2.3906, 4.2622, 0.0]], "currents'_directions": {"[100]": [1.0, 0.0, 0.0], "[10-1]": [0.489, 0.872, 0.0]}, "atoms_A": [["Si", -0.847, 2.478, 7.699], ["Ti", 2.342, 4.347, 8.296], ["Si", 1.258, 2.14, 8.968], ["Si", -0.054, 4.244, 9.448], ["Ti", -1.221, 2.111, 10.326], ["Si", 2.393, 4.264, 11.04], ["Si", 1.187, 2.128, 11.618], ["Ti", -0.014, 4.253, 12.321], ["Si", -1.203, 2.119, 13.081], ["Si", 2.378, 4.249, 13.703], ["Ti", 1.191, 2.112, 14.426], ["Si", -0.009, 4.243, 15.138], ["Si", -1.203, 2.112, 15.755], ["Ti", 2.385, 4.245, 16.471], ["Si", 1.191, 2.114, 17.201], ["Si", -0.004, 4.245, 17.807], ["Ti", -1.199, 2.115, 18.534], ["Si", 2.387, 4.246, 19.251], ["Si", 1.192, 2.115, 19.873], ["Ti", -0.003, 4.246, 20.592], ["Si", -1.197, 2.115, 21.314], ["Si", 2.389, 4.246, 21.931], ["Ti", 1.195, 2.115, 22.651], ["Si", 0.001, 4.246, 23.372], ["Si", -1.194, 2.115, 23.988], ["Ti", 2.393, 4.246, 24.711], ["Si", 1.199, 2.114, 25.43], ["Si", 0.003, 4.246, 26.051], ["Ti", -1.192, 2.114, 26.769], ["Si", 2.394, 4.245, 27.495], ["Si", 1.2, 2.113, 28.102], ["Ti", 0.006, 4.245, 28.831], ["Si", -1.188, 2.112, 29.547], ["Si", 2.399, 4.243, 30.164], ["Ti", 1.2, 2.112, 30.876], ["Si", 0.012, 4.249, 31.6], ["Si", -1.188, 2.118, 32.222], ["Ti", 2.404, 4.253, 32.982], ["Si", 1.203, 2.128, 33.685], ["Si", -0.002, 4.263, 34.262], ["Ti", -1.169, 2.11, 34.976], ["Si", 2.444, 4.244, 35.854], ["Si", 1.132, 2.14, 36.335], ["Ti", 0.049, 4.347, 37.007], ["Si", -1.544, 2.478, 37.604]]}, "run_times": ["r²SCAN relaxation of a bulk crystal, in VASP, 2 runs (6 atoms): 101 to 345 s each on 16 vCPUs (AMD EPYC).", "r²SCAN bands of a bulk crystal, in VASP (6 atoms): 865 s on 32 vCPUs (AMD EPYC).", "PBEsol relaxation of a bulk crystal, in VASP, 2 runs (6 atoms): 52 to 232 s each on 16 vCPUs (AMD EPYC).", "PBEsol bands of a bulk crystal, in VASP (6 atoms): 338 s on 32 vCPUs (Intel Xeon).", "RPBE relaxation of a bulk crystal, in VASP, 2 runs (6 atoms): 48 to 154 s each on 16 vCPUs (AMD EPYC).", "RPBE bands of a bulk crystal, in VASP (6 atoms): 447 s on 32 vCPUs (AMD EPYC).", "PBEsol relaxation of a film, in VASP, 2 runs (45 atoms): 1,939 to 9,491 s each on 32 vCPUs (AMD EPYC).", "r²SCAN relaxation of a film, in VASP (45 atoms): 27,580 s on 32 vCPUs (AMD EPYC).", "r²SCAN single point of a film, in VASP, 2 runs (45 atoms): 9,160 to 11,078 s each on 32 vCPUs (AMD EPYC, Intel Xeon).", "r²SCAN bands of a film, in VASP (45 atoms): 9,105 s on 32 vCPUs (Intel Xeon).", "r²SCAN single point of a bulk crystal, in VASP (6 atoms): 340 s on 16 vCPUs (Intel Xeon).", "PBEsol bands of a film, in VASP (45 atoms): 4,272 s on 32 vCPUs (AMD EPYC).", "PBEsol single point of a bulk crystal, in VASP (6 atoms): 124 s on 16 vCPUs (AMD EPYC).", "RPBE bands of a film, in VASP (45 atoms): 4,027 s on 32 vCPUs (AMD EPYC).", "RPBE single point of a bulk crystal, in VASP (6 atoms): 113 s on 16 vCPUs (AMD EPYC)."]}